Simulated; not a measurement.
{"formula": "TmNiSi2", "space_group": "Cmcm", "property": "surface energy and work function", "of": {"face": "(1 3 1)", "termination": "Ni, with Si at 0.36 Å beneath it as cut"}, "method": {"name": "r²SCAN on a slab", "program": "our DFT code", "known_error": "In our r²SCAN tests, work functions were 0.2 eV too low on average and up to 0.7 (37 faces of 16 crystals), and five elements' mean surface energies within 21% of measurement; compounds' are untested."}, "notes": ["The slab has no spin, so any moment that Ni would take up at the face is left out.", "The surface stress is rough: in our test on one face of a metal, it went from 0.8 to 1.9 N/m with the mesh and the thickness.", "The cut breaks 19.7 Tm–Si (2.96 to 3.09 Å), 7.9 Ni–Si (2.30 Å), 7.9 Tm–Ni (2.99 Å) and 2.0 Si–Si (2.35 Å) bonds per nm², for the two new faces together.", "The slab is bare and stoichiometric. A learned potential (PET-OMat) chose its cut and starting positions, from which r²SCAN relaxed it. A reconstruction may have been missed, and no other thickness was tried.", "The remaining notes are on the crystal's structure and ground state.", "Tm is calculated as trivalent, with its 4f electrons held in the core, so their moment and levels are left out. Its PAW file is pslibrary's, regenerated with an added f projector that was set by agreement with VASP."], "structure": {"cell": {"a": 3.899, "b": 16.42, "c": 3.907}, "sites": [["Tm", "4c", 0, 0.1059, 0.25], ["Ni", "4c", 0, 0.3242, 0.25], ["Si", "4c", 0, 0.4601, 0.25], ["Si", "4c", 0, 0.7495, 0.25]], "relaxed_in": "r²SCAN", "starting_structure": "a calculated one from the Materials Project", "slab": {"atoms": 40, "thickness_A": 12.3, "surface_cell": {"a": 5.52, "b": 9.3, "gamma": 81.4}}}, "values": {"surface_energy_J_per_m2": 1.47, "work_function_eV": 4.15, "tensile_surface_stress_averaged_over_directions_N_per_m": 1.3, "outer_atoms_move_out_from_slab_middle_A": {"Ni": -0.28}}, "ground_state": {"method": "r²SCAN", "program": "our DFT code", "energy_above_hull_meV_per_atom": 0, "magnetic_order_without_4f_moments": "none"}, "run_times": {"this_property": ["The learned potential PET-OMat, first guess at the structure, which DFT may not use (8 atoms): 10 s on 4 vCPUs (AMD EPYC).", "The learned potential PET-OMat, screening and relaxations of candidate slabs, 3 runs (at most 112 atoms): from 22 s (1 face) to 2.7 min (14 faces) on 16 vCPUs (AMD EPYC), summing to 3.6 min.", "Our DFT code, r²SCAN relaxation in a fixed cell, 2 runs (cell with vacuum): 17 s (16 atoms, 100 k-points, 4 steps) and 35 s (40 atoms, 28 k-points, 5 steps) on 16 vCPUs.", "Our DFT code, r²SCAN relaxation in a fixed cell (24 atoms, 50 k-points, cell with vacuum, 5 steps): 5 s on one H100 GPU.", "Our DFT code, r²SCAN single point (40 atoms, 60 k-points, cell with vacuum): 5 s on one H100 GPU.", "Our DFT code, r²SCAN single point, 3 runs: from 35 s (8 atoms, 1,666 k-points) to 2.6 min (24 atoms, 98 k-points, cell with vacuum) on 4 vCPUs, summing to 4.6 min.", "Our DFT code, r²SCAN single point, 2 runs: 26 s (16 atoms, 196 k-points, cell with vacuum) and 30 s (8 atoms, 1,568 k-points) on 16 vCPUs (Intel Xeon).", "Together these used 1.8 vCPU-hours and 9 s of an H100.", "These runs were for 3 cuts of its faces together."]}}